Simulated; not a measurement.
{"formula": "LaGa3", "space_group": "P6_3/mmc", "property": "relaxed structure and formation energy", "method": {"name": "r²SCAN", "program": "dft", "known_error": "On alloys and other crystals with few anions or none in our tests, it missed measured formation enthalpies by 0.05 eV per atom and volumes by 1.5% on average. Its competing phases and elements may have used any of our builds. Put on one zero, their energies agreed within 0.13 meV per atom in nine of ten, but about one magnetic run in fifty ended in another state."}, "notes": ["A learned potential took the relaxation's first steps, and DFT finished it. No distortion of lower symmetry was looked for, except any that an order of spins or orbitals brings, so the crystal may be unstable against one.", "The hull is built from a list of measured and predicted phases of these elements, in the same method. Most of those were relaxed by a learned potential and then loosely by DFT, which in a few left the potential's cell as it was.", "The states at the Fermi level are averaged over about 0.1 eV.", "The formation energy is relative to double hcp La and α-Ga."], "values": {"formation_energy_eV_per_atom": -0.655, "energy_above_hull_meV_per_atom": 27, "cohesive_energy_eV_per_atom": 3.77, "band_gap_eV": 0.0, "states_at_fermi_level_per_eV_per_atom": 0.3, "unenhanced_sommerfeld_coefficient_mJ_per_K2_per_mol_of_atoms": 0.71, "density_g_per_cm3": 6.68, "volume_Å3_per_atom": 21.63, "magnetic_order": "none", "dimensions_of_bonding": 3, "is_polar": false, "nearest_neighbours_Å": {"Ga–Ga": 2.74, "La–Ga": 3.19}, "neighbours": {"La": "12 Ga (6 at 3.19 and 6 at 3.34 Å) [distorted anticuboctahedron]", "Ga": "6 Ga (2 at 2.74 and 4 at 2.76 Å) and 4 La (2 at 3.19 and 2 at 3.34 Å)"}, "lowest_mixture_of_other_formulas": [{"formula": "La3Ga8", "space_group": "Immm", "share_of_atoms": 0.688, "formation_energy_eV_per_atom": -0.727, "structure_is_from": "Alexandria"}, {"formula": "LaGa4", "space_group": "I4/mmm", "share_of_atoms": 0.312, "formation_energy_eV_per_atom": -0.559, "structure_is_by_analogy": true}], "energy_above_that_mixture_meV_per_atom": 20}, "structure": {"cell": {"a": 6.652, "c": 4.515}, "sites": [["La", "2c", "1/3", "2/3", 0.25], ["Ga", "6h", 0.8629, 0.7258, 0.25]], "relaxed_in": "r²SCAN", "before_relaxation": {"source": "a calculated one from the Open Quantum Materials Database", "space_group": "P6_3/mmc", "cell": {"a": 6.639, "c": 4.569}, "sites": [["La", "2c", "1/3", "2/3", 0.25], ["Ga", "6h", 0.8595, 0.719, 0.25]]}}, "notes_on_the_results": {"notes": ["The crystal lies 27 meV per atom above another structure of this formula, one built by analogy with a form of PrZn₃, in space group C2/m. That structure has a formation energy of −0.682 eV per atom and 21.5 Å³ per atom, and is listed with 8 atoms in its primitive cell. On its own mesh of k-points, that structure's gap is zero in r²SCAN.", "The relaxed crystal is itself among the listed phases, one built by analogy with a form of LaAl₃.", "No moments survive from a start with parallel spins."]}, "run_times": {"relaxation_and_ground_state": ["The learned potential PET-MAD, first guess at the structure, which DFT may not use (8 atoms): 13 s on 4 vCPUs (AMD EPYC).", "r²SCAN single point, 4 runs (8 atoms): from 7 s (216 k-points, light settings) to 13 s (704 k-points) on 4 vCPUs (AMD EPYC), summing to 43 s.", "r²SCAN relaxation (8 atoms, 288 k-points, 5 steps): 16 s on 4 vCPUs (AMD EPYC).", "r²SCAN single point with band energies (8 atoms, 324 k-points, bands at 130 k-points): 16 s on 4 vCPUs (AMD EPYC).", "Together these used 5.9 vCPU-minutes."]}}